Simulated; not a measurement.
{"formula": "Ca6InO8", "space_group": "Fm-3m", "property": "surface energy and work function", "of": {"face": "(1 1 0)", "terminations": ["2 O, with 4 Ca at 0.15 Å beneath it as cut", "Ca2InO4, with 2 O at 1.54 Å beneath it as cut"]}, "method": {"name": "r²SCAN on a slab", "program": "dft", "known_error": "In our r²SCAN tests on four faces of Fe and Ni, work functions were 0.25 to 1.0 eV too low, and Fe's mean surface energy matched measurement; other magnets' are untested."}, "notes": ["The slab was started in the crystal's magnetic order, and no other was tried at the face.", "The surface stress is rough: in our test on one face of a metal, it went from 0.8 to 1.9 N/m with the mesh and the thickness.", "The cut breaks 18.7 Ca–O (2.38 to 2.39 Å) and 3.1 In–O (2.17 Å) bonds per nm², for the two new faces together.", "The slab's two sides differ, so its energy and stress are their means, and any pair of numbers is in the order of the terminations.", "The slab is bare and stoichiometric. A learned potential (PET-OMat) chose its cut and starting positions, from which r²SCAN relaxed it, with its middle held. A reconstruction may have been missed, and no other thickness was tried.", "The remaining notes are on the crystal's structure and ground state.", "r²SCAN can give a metal moments that are too large, or that the real one lacks, and can choose the wrong order."], "caution": "The crystal's structure or ground state is in some doubt; see the notes after the results.", "values": {"mean_surface_energy_J_per_m2": 1.41, "work_function_eV": [3.92, 5.14], "mean_tensile_surface_stress_averaged_over_directions_N_per_m": 0.7, "outer_atoms_move_out_from_slab_middle_A": [{"O": -0.01}, {"Ca": -0.13, "In": -0.2, "O": {"least": -0.15, "greatest": -0.04}}]}, "structure": {"cell": {"a": 9.539}, "sites": [["Ca", "24d", 0, 0.25, 0.25], ["In", "4a", 0, 0, 0], ["O", "8c", 0.25, 0.25, 0.25], ["O", "24e", 0.2278, 0, 0]], "relaxed_in": "r²SCAN", "starting_structure": "a calculated one from the Alexandria database", "slab": {"atoms": 60, "thickness_A": 13.5, "surface_cell": {"a": 6.75, "b": 9.54, "gamma": 90.0}}}, "ground_state": {"method": "r²SCAN", "program": "dft", "energy_above_hull_meV_per_atom": 80, "magnetic_order": "ferromagnetic", "kind_of_order_is_decided_in_this_method": false}, "notes_on_the_results": {"notes": ["The remaining notes are on the crystal's structure and ground state.", "The magnetic order is undecided, since the lowest states are too close to rank with confidence.", "The ground state's Fermi level lies about 0.2 eV below a gap of about 3.8 eV, with 1 hole between them for every 15 atoms. The crystal's carriers and moments are those of holes in its anions' p bands. A functional without exact exchange spreads such holes too far, and so can a hybrid on the same symmetric structure. A real crystal would probably trap them, on single anions or in bonds between two, and not be a magnetic metal."]}, "run_times": {"this_property": ["The learned potential PET-OMat, first guess at the structure, which DFT may not use (15 atoms): 9 s on 4 vCPUs (AMD EPYC).", "The learned potential PET-OMat, screening and relaxations of candidate slabs, 3 runs (at most 96 atoms): from 53 s (1 face) to 2.8 min (7 faces) on 16 vCPUs (AMD EPYC), summing to 4.7 min.", "r²SCAN relaxation in a fixed cell, 4 runs (spin-polarised, cell with vacuum): from 56 s (30 atoms, 36 k-points, 5 steps) to 4.7 min (60 atoms, 24 k-points, 6 steps) on 16 vCPUs (AMD EPYC), summing to 9.6 min.", "r²SCAN single point, 2 runs (spin-polarised): 6.1 min (45 atoms, 81 k-points, cell with vacuum) and 7.0 min (15 atoms, 1,134 k-points) on 4 vCPUs (Intel Xeon).", "r²SCAN single point, 6 runs (spin-polarised): from 49 s (30 atoms, 81 k-points, cell with vacuum) to 5.0 min (60 atoms, 45 k-points, cell with vacuum) on 16 vCPUs (AMD EPYC), summing to 15 min.", "Together these used 8.7 vCPU-hours.", "These runs were for 4 cuts of its faces together."]}}